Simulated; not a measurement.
{"formula": "AgZn6Ga", "space_group": "Amm2", "property": "relaxed structure and formation energy", "method": {"name": "r²SCAN", "program": "dft", "known_error": "On alloys and other crystals with few anions or none in our tests, it missed measured formation enthalpies by 0.05 eV per atom and volumes by 1.5% on average. Its competing phases and elements may have used any of our builds. Put on one zero, their energies agreed within 0.13 meV per atom in nine of ten, but about one magnetic run in fifty ended in another state."}, "notes": ["A learned potential took the relaxation's first steps, and DFT finished it. No distortion of lower symmetry was looked for, except any that an order of spins or orbitals brings, so the crystal may be unstable against one.", "The hull is built from a list of measured and predicted phases of these elements, in the same method. Most of those were relaxed by a learned potential and then loosely by DFT, which in a few left the potential's cell as it was.", "In our tests the cohesive energies of 22 transition metals missed by 0.4 eV per atom on average, and a compound carries its elements' errors in proportion.", "The states at the Fermi level are averaged over about 0.1 eV.", "A label such as Zn1 counts that element's sites, in the structure's order.", "The formation energy is relative to fcc Ag, hcp Zn and α-Ga.", "Our list of phases has no other structure of this formula, so none was compared."], "structure": {"cell": {"a": 3.908, "b": 7.821, "c": 7.838}, "sites": [["Ag", "2a", 0, 0, 0], ["Zn", "2a", 0, 0, 0.4885], ["Zn", "2b", 0.5, 0, 0.2512], ["Zn", "4d", 0, 0.2487, 0.2462], ["Zn", "4e", 0.5, 0.2462, 0.4956], ["Ga", "2b", 0.5, 0, 0.7402]], "relaxed_in": "r²SCAN", "before_relaxation": {"source": "a calculated one from the Alexandria database", "space_group": "Amm2", "cell": {"a": 3.881, "b": 8.039, "c": 8.086}, "sites": [["Ag", "2a", 0, 0, 0], ["Zn", "2a", 0, 0, 0.4879], ["Zn", "2b", 0.5, 0, 0.2496], ["Zn", "4d", 0, 0.248, 0.2462], ["Zn", "4e", 0.5, 0.2449, 0.4961], ["Ga", "2b", 0.5, 0, 0.742]]}}, "values": {"formation_energy_eV_per_atom": 0.04, "energy_above_hull_meV_per_atom": 64, "cohesive_energy_eV_per_atom": 1.78, "band_gap_eV": 0.0, "states_at_fermi_level_per_eV_per_atom": 0.27, "unenhanced_sommerfeld_coefficient_mJ_per_K2_per_mol_of_atoms": 0.64, "density_g_per_cm3": 7.9, "volume_Å3_per_atom": 14.97, "magnetic_order": "none", "dimensions_of_bonding": 3, "is_polar": true, "nearest_neighbours_Å": {"Zn–Zn": 2.7, "Zn–Ga": 2.72, "Ag–Zn": 2.74}, "neighbours": {"Ag": "10 Zn at 2.74 to 2.80 Å and 2 Ga at 2.82 Å [cuboctahedron]", "Zn1": "10 Zn at 2.70 to 2.82 Å and 2 Ga at 2.78 Å [cuboctahedron]", "Zn2": "10 Zn at 2.70 to 2.82 Å and 2 Ag at 2.77 Å [cuboctahedron]", "Zn3": "8 Zn at 2.72 to 2.82 Å, 2 Ag at 2.74 and 2.80 Å and 2 Ga at 2.77 Å [cuboctahedron]", "Zn4": "8 Zn at 2.72 to 2.82 Å, 2 Ga at 2.72 and 2.82 Å and 2 Ag at 2.79 Å [cuboctahedron]", "Ga": "10 Zn at 2.72 to 2.82 Å and 2 Ag at 2.82 Å [cuboctahedron]"}, "shortest_distances_of_other_pairs_Å": {"Ag–Ag": 3.91, "Ga–Ga": 3.91}, "lowest_mixture_of_other_formulas": [{"formula": "AgZn5", "space_group": "P-62m", "share_of_atoms": 0.75, "formation_energy_eV_per_atom": -0.032, "structure_is_from": "OQMD"}, {"formula": "Ga", "share_of_atoms": 0.125}, {"formula": "Zn", "share_of_atoms": 0.125}], "energy_above_that_mixture_meV_per_atom": 64}, "notes_on_the_results": {"notes": ["No lower state came from starting with parallel spins."]}, "run_times": {"relaxation_and_ground_state": ["The learned potential PET-MAD, first guess at the structure, which DFT may not use (8 atoms): 14 s on 4 vCPUs (AMD EPYC).", "r²SCAN single point, 5 runs (8 atoms): from 14 s (64 k-points, spin-polarised) to 42 s (800 k-points) on 4 vCPUs, summing to 2.3 min.", "r²SCAN relaxation, 2 runs (8 atoms, 5 steps): 12 s (300 k-points) and 20 s (800 k-points) on 16 vCPUs (Intel Xeon).", "r²SCAN single point with band energies (8 atoms, 350 k-points, bands at 283 k-points): 8 s on 16 vCPUs (AMD EPYC).", "Together these used 21 vCPU-minutes."]}}